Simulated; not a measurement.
{"formula": "SmCuP2", "space_group": "I4/mmm", "property": "surface energy and work function", "of": {"face": "(1 0 5)", "termination": "half a plane of P, with Cu at 0.68 Å beneath it as cut"}, "method": {"name": "r²SCAN on a slab", "program": "our DFT code", "known_error": "In our r²SCAN tests, work functions were 0.2 eV too low on average and up to 0.7 (37 faces of 16 crystals), and five elements' mean surface energies within 21% of measurement; compounds' are untested."}, "notes": ["The surface stress is rough: in our test on one face of a metal, it went from 0.8 to 1.9 N/m with the mesh and the thickness.", "The cut leaves half of one plane on each side, and a face that ends in a whole plane can have very different values.", "The cut breaks 15.5 Sm–P (2.92 to 2.98 Å), 11.6 Sm–Cu (3.26 Å), 3.9 Cu–Cu (2.66 Å), 3.9 Cu–P (2.38 Å), 3.9 P–P (2.66 Å) and 3.9 Sm–Sm (3.77 Å) bonds per nm², for the two new faces together.", "The slab is bare and stoichiometric. A learned potential (PET-OMat) chose its cut and starting positions, from which r²SCAN relaxed it, with its middle held. A reconstruction may have been missed, and no other thickness was tried.", "The remaining notes are on the crystal's structure and ground state.", "A real form can lie above another if it is made at high pressure or temperature. DFT can also misrank two forms, as r²SCAN puts rutile above anatase, and hcp Co above bcc.", "Sm is calculated as trivalent, with its 4f electrons held in the core, so their moment and levels are left out. Its PAW file is pslibrary's, regenerated with an added f projector that was set by agreement with VASP."], "caution": "Some of these results are doubtful; see the notes after them.", "values": {"surface_energy_J_per_m2": 1.0, "work_function_eV": 4.19, "tensile_surface_stress_averaged_over_directions_N_per_m": 0.4, "outer_atoms_move_out_from_slab_middle_A": {"P": -0.1}}, "structure": {"cell": {"a": 3.766, "c": 19.848}, "sites": [["Sm", "4e", 0, 0, 0.116], ["Cu", "4d", 0, 0.5, 0.25], ["P", "4c", 0, 0.5, 0], ["P", "4e", 0, 0, 0.3232]], "relaxed_in": "r²SCAN", "starting_structure": "a calculated one from the Materials Project", "slab": {"atoms": 64, "thickness_A": 10.9, "surface_cell": {"a": 7.53, "b": 13.81, "gamma": 97.8}}}, "ground_state": {"method": "r²SCAN", "program": "our DFT code", "energy_above_hull_meV_per_atom": 37, "magnetic_order_without_4f_moments": "none"}, "notes_on_the_results": {"notes": ["Relaxed in a learned potential, the crystal itself gains a little by distorting, which may have lowered this surface energy by up to 0.08 J/m².", "Another cut of this face gives 1.04 J/m², as the mean of its two sides.", "The remaining notes are on the crystal's structure and ground state.", "The crystal lies 37 meV per atom above another structure of this formula, one built by analogy in space group Pnma."]}, "run_times": {"this_property": ["The learned potential PET-OMat, first guess at the structure, which DFT may not use (8 atoms): 10 s on 4 vCPUs (Intel Xeon).", "The learned potential PET-OMat, screening and relaxations of candidate slabs, 4 runs (at most 112 atoms): from 42 s (1 face) to 4.9 min (12 faces) on 16 vCPUs (AMD EPYC), summing to 8.3 min.", "Our DFT code, r²SCAN relaxation in a fixed cell, 5 runs (cell with vacuum): from 51 s (32 atoms, 50 k-points, 5 steps) to 1.9 min (64 atoms, 15 k-points, 5 steps) on 16 vCPUs (AMD EPYC), summing to 6.7 min.", "Our DFT code, r²SCAN single point, 8 runs: from 45 s (16 atoms, 768 k-points) to 2.5 min (64 atoms, 32 k-points, cell with vacuum) on 16 vCPUs, summing to 11 min.", "Our DFT code, r²SCAN single point, 2 runs (8 atoms): 78 s (1,440 k-points) and 81 s (1,620 k-points) on 4 vCPUs (AMD EPYC).", "Together these used 7.2 vCPU-hours.", "These runs were for 5 cuts of its faces together."]}}